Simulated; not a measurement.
{"material": "amorphous Si₉₄Ca₆ oxynitride with 80% N", "family": "silicate glasses and oxynitrides", "design": {"base": "Si", "second": "Ca", "second_percent": 6, "third": null, "third_percent": 0, "fourth": null, "fourth_percent": 0, "nitrogen": 80}, "nominal_atomic_percent": {"Ca": 2.51, "N": 46.47, "O": 11.62, "Si": 39.4}, "method": "One cell of this glass, which learned potentials quenched from the melt and DFT then relaxed. One cell's values scatter about the glass's. Springs kept the hot anions from pairing. So fast a quench leaves more disorder than a real glass has, and the composition may really crystallise or unmix. VASP then calculated the cells in r²SCAN+rVV10 at one k-point, without spin. A learned potential proposes how the ions follow a strain or a field, and directions in which it slides are pinned. That can leave one cell's modulus a fifth too high. The moduli are Voigt's averages, an upper bound. Neighbours are counted within 1.32 times the cation's usual distance to its three nearest anions, and their means are over the cations. The mean bond length averages each kind of bond's median. The formation energy is from the elements' crystals and molecules, with no correction. The electrons' responses are plain r²SCAN's. The spectrum is of independent electrons on a finer mesh, with the empty bands raised by HSE06's shift. Tauc's line is fitted where α is 30,000 to 200,000 per cm, and no gap is given where it ends well below the cells' lowest transitions. The index is at 633 nm, from ε∞ in a finite field, with that spectrum's dispersion.", "check_against_measurements": {"summary": "Against measurements on dense films and bulk glasses of oxides and oxynitrides, this method's mean error, and its root-mean-square error in a change, were: density 1% low and 5% (45 cases); Young's modulus 18% low and 21% (29 cases); index 1% high and 3% (34 cases); dielectric constant κ 3% low and 37% (76 cases); Tauc gap 13% low and 23% (31 cases, and 1 with no value). Over amorphous materials of all sorts, they were 1% high and 2% for 50 bond lengths, and 1% high and 13% for 53 coordination numbers. No formation energy or thermal conductivity was compared.", "properties": {"density": {"bar": "met", "least_change_taken_as_resolved": "12%"}, "Young's modulus": {"bar": "missed, with an error in a change of 21% (23% among films), against a bar of 11% and 64% for predicting no change", "least_change_taken_as_resolved": "26%"}, "refractive index": {"bar": "missed, with an error in a change of 4.1% among films, against a bar of 3.5% and 19% for predicting no change", "least_change_taken_as_resolved": "7%"}, "dielectric constant κ": {"bar": "missed, with an error in a change of 37% (45% among films), against a bar of 15% and 90% for predicting no change", "least_change_taken_as_resolved": "45%"}, "Tauc gap": {"bar": "missed, with an error in a change of 23%, against a bar of 9% and 39% for predicting no change", "least_change_taken_as_resolved": "26%"}, "mean bond length": {"bar": "missed, with an error in a change of 2.7% among films, against a bar of 2% and 22% for predicting no change", "least_change_taken_as_resolved": "4%"}, "mean coordination number": {"bar": "missed, with an error in a change of 13% (15% among films), against a bar of 10% and 69% for predicting no change", "least_change_taken_as_resolved": "17%"}}}, "atoms_in_the_cell": {"Ca": 3, "N": 46, "O": 12, "Si": 39}, "density_g_per_cm3": 2.972, "youngs_modulus_gpa": 218.211, "mean_coordination": 4.286, "mean_bond_length_angstrom": 1.827, "formation_energy_ev_per_atom": -1.467, "bulk_modulus_gpa": 138.296, "shear_modulus_gpa": 88.2, "failures": [], "structure_from_the_learned_potential": {"cubic_cell_side_angstrom": 10.477, "positions_angstrom": {"Ca": [[5.936, 4.678, 2.189], [10.42, 9.878, 3.212], [5.538, 6.89, 5.411]], "N": [[0.804, 1.639, 4.186], [2.907, 8.243, 1.746], [5.296, 5.673, 8.923], [7.695, 8.884, 9.283], [3.443, 7.673, 8.846], [2.453, 10.099, 10.279], [5.515, 2.301, 9.996], [2.334, 3.385, 2.506], [3.441, 5.602, 6.851], [8.58, 1.964, 3.088], [4.518, 0.199, 1.563], [1.894, 5.397, 4.632], [7.787, 8.165, 4.674], [4.079, 5.899, 1.061], [5.945, 4.569, 6.795], [9.166, 1.003, 8.359], [3.728, 1.018, 3.952], [6.924, 0.064, 0.321], [1.463, 5.708, 1.997], [4.613, 1.163, 6.627], [3.187, 3.136, 5.526], [7.996, 8.407, 1.54], [7.647, 4.431, 9.115], [3.864, 3.08, 8.159], [10.177, 3.996, 9.629], [9.157, 6.747, 9.96], [7.199, 10.407, 6.531], [8.239, 4.416, 1.268], [10.163, 4.097, 3.734], [4.763, 4.989, 4.364], [4.671, 10.279, 8.592], [7.668, 6.707, 7.36], [6.443, 0.06, 3.755], [5.262, 8.984, 5.828], [7.53, 4.872, 4.535], [9.539, 8.291, 7.254], [6.792, 2.07, 7.915], [1.655, 7.609, 6.438], [6.026, 2.559, 4.715], [1.476, 9.603, 8.213], [9.35, 1.853, 5.807], [5.369, 7.959, 0.422], [6.425, 2.274, 1.966], [8.43, 2.064, 10.45], [9.864, 9.763, 10.368], [9.838, 6.326, 5.33]], "O": [[0.744, 1.528, 9.824], [1.121, 7.8, 3.799], [2.349, 4.269, 10.225], [8.898, 6.456, 2.923], [4.716, 8.667, 3.262], [0.38, 9.939, 5.677], [1.626, 1.429, 6.876], [1.329, 6.091, 8.662], [1.407, 3.749, 7.672], [1.89, 0.393, 2.239], [6.141, 6.881, 2.737], [0.23, 8.085, 1.543]], "Si": [[6.752, 9.521, 5.153], [1.014, 6.76, 5.108], [4.818, 10.303, 3.236], [5.734, 1.185, 0.786], [8.845, 4.99, 10.257], [4.513, 4.625, 7.784], [2.553, 2.757, 7.087], [7.074, 2.821, 9.403], [2.703, 4.785, 1.232], [6.797, 5.394, 8.014], [2.974, 9.953, 1.336], [6.795, 8.859, 0.283], [3.185, 9.42, 8.889], [6.892, 1.692, 3.523], [1.527, 7.389, 2.227], [8.086, 1.29, 7.03], [8.689, 7.355, 6.052], [0.631, 8.891, 6.968], [3.354, 4.816, 5.251], [9.842, 2.291, 9.45], [5.021, 1.741, 8.295], [9.416, 8.169, 0.549], [0.881, 10.362, 9.663], [4.443, 1.968, 5.196], [8.362, 0.071, 9.737], [1.202, 4.532, 9.075], [4.603, 7.553, 1.964], [6.146, 4.216, 5.12], [4.524, 6.785, 9.95], [9.747, 2.512, 4.204], [8.569, 7.649, 8.536], [2.289, 1.726, 3.219], [0.466, 1.102, 5.817], [8.099, 2.778, 1.557], [2.482, 6.768, 7.696], [9.035, 5.339, 4.124], [1.271, 4.549, 3.275], [5.383, 10.167, 6.982], [7.661, 7.496, 2.953]]}}, "structure_relaxed_by_dft": {"cubic_cell_side_angstrom": 10.466, "positions_angstrom": {"Ca": [[5.921, 4.677, 2.197], [10.368, 9.87, 3.179], [5.553, 6.892, 5.316]], "N": [[0.811, 1.641, 4.185], [2.917, 8.218, 1.748], [5.292, 5.662, 8.916], [7.714, 8.883, 9.283], [3.437, 7.659, 8.836], [2.449, 10.08, 10.281], [5.5, 2.3, 9.992], [2.331, 3.372, 2.487], [3.426, 5.587, 6.842], [8.575, 1.952, 3.086], [4.518, 0.181, 1.577], [1.898, 5.397, 4.609], [7.792, 8.16, 4.66], [4.087, 5.889, 1.064], [5.934, 4.561, 6.788], [9.166, 1.021, 8.351], [3.727, 1.004, 3.956], [6.904, 0.079, 0.3], [1.463, 5.701, 1.975], [4.612, 1.155, 6.636], [3.186, 3.127, 5.524], [7.986, 8.412, 1.538], [7.651, 4.427, 9.094], [3.853, 3.073, 8.151], [10.167, 3.998, 9.644], [9.136, 6.748, 9.954], [7.194, 10.406, 6.528], [8.193, 4.412, 1.264], [10.151, 4.093, 3.715], [4.76, 4.973, 4.35], [4.653, 10.266, 8.594], [7.658, 6.704, 7.353], [6.438, 0.049, 3.757], [5.273, 8.96, 5.844], [7.512, 4.891, 4.52], [9.538, 8.276, 7.247], [6.787, 2.075, 7.915], [1.664, 7.617, 6.418], [6.026, 2.548, 4.728], [1.465, 9.593, 8.221], [9.345, 1.867, 5.802], [5.374, 7.945, 0.418], [6.413, 2.269, 1.976], [8.423, 2.059, 10.447], [9.855, 9.782, 10.381], [9.831, 6.311, 5.326]], "O": [[0.752, 1.539, 9.84], [1.094, 7.796, 3.782], [2.364, 4.287, 10.186], [8.908, 6.45, 2.905], [4.72, 8.626, 3.284], [0.359, 9.927, 5.668], [1.637, 1.408, 6.862], [1.309, 6.09, 8.631], [1.379, 3.724, 7.666], [1.878, 0.38, 2.243], [6.15, 6.866, 2.724], [0.237, 8.094, 1.523]], "Si": [[6.756, 9.509, 5.157], [1.014, 6.759, 5.095], [4.812, 10.269, 3.25], [5.715, 1.186, 0.797], [8.828, 4.994, 10.256], [4.5, 4.62, 7.779], [2.545, 2.749, 7.082], [7.064, 2.826, 9.403], [2.706, 4.781, 1.218], [6.789, 5.386, 8.002], [2.973, 9.928, 1.346], [6.786, 8.866, 0.279], [3.172, 9.402, 8.886], [6.885, 1.684, 3.529], [1.521, 7.383, 2.214], [8.079, 1.3, 7.028], [8.685, 7.342, 6.046], [0.633, 8.888, 6.961], [3.349, 4.809, 5.238], [9.841, 2.299, 9.452], [5.009, 1.741, 8.299], [9.401, 8.179, 0.539], [0.881, 10.359, 9.673], [4.439, 1.956, 5.203], [8.356, 0.093, 9.732], [1.19, 4.533, 9.06], [4.607, 7.534, 1.959], [6.142, 4.207, 5.116], [4.521, 6.776, 9.938], [9.742, 2.513, 4.199], [8.565, 7.64, 8.524], [2.292, 1.715, 3.215], [0.464, 1.1, 5.811], [8.081, 2.773, 1.561], [2.478, 6.763, 7.677], [9.028, 5.335, 4.111], [1.272, 4.542, 3.255], [5.378, 10.146, 6.993], [7.672, 7.493, 2.943]]}}, "run_times": ["melt and quench on the learned potential PET-MAD-S 1.6 (with VASP's single points, to correct its pressure), 6 runs (98 to 103 atoms): 4,999 to 7,793 s each on 4 vCPUs (AMD EPYC).", "r²SCAN+rVV10 relaxation in VASP, 6 runs (98 to 103 atoms): 241 to 772 s each on 16 vCPUs (AMD EPYC).", "r²SCAN response to a field in VASP, 4 runs (98 to 100 atoms): 613 to 968 s each on 16 vCPUs (AMD EPYC, Intel Xeon).", "r²SCAN+rVV10 force constants in VASP, 4 runs (98 to 100 atoms): 445 to 828 s each on 16 vCPUs (AMD EPYC).", "r²SCAN+rVV10 elastic constants in VASP, 6 runs (98 to 103 atoms): 510 to 943 s each on 16 vCPUs (AMD EPYC, Intel Xeon).", "HSE06 levels in VASP, 4 runs (98 to 100 atoms): 63 to 172 s each on 16 vCPUs (AMD EPYC).", "r²SCAN optical spectrum in VASP, 4 runs (98 to 100 atoms): 349 to 808 s each on 16 vCPUs (AMD EPYC)."]}